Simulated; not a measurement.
{"formula": "La3Ta2N5Se2", "space_group": "I4/mmm", "property": "orbital make-up of the electronic states", "method": {"name": "r²SCAN, with Löwdin's projections of the states", "program": "our DFT code", "known_error": "In our tests on 61 crystals, our DFT code and VASP agreed within 0.05 eV on a centre and 1 point on a share nine times in ten, but another choice of orbitals often changes a share by 10 to 60% of itself, and typically moves a centre by 0.1 eV, or by 0.3 for an early metal's d and 0.7 for a metal's p."}, "notes": ["Our DFT code projects the states on free atoms' orbitals, made orthogonal by Löwdin's method, and our own script averages over energy, so counts and shares are approximate.", "A shell's centre is the mean energy of the middle 80% of its filled states, over all its element's atoms, and its marks are the means around their 10% and 90% points. Its count includes its share of the bonds, so a formally empty shell has one too.", "What a shell has below the lowest energy that is counted, as in the 2s bands of N, O and F, is left out, so its count can be short.", "Energies are from the valence-band top, and states are counted down to −12 eV. A shell may have gaps between its marks, so its centre is a mean and needn't be a level. Weight in a distant band can pull a mark far out, and the centre too.", "The shares of the highest filled and the lowest empty state are means over any states that are degenerate with them. Those within 0.3 eV can differ, since a flatter band nearby can outweigh that state.", "The rest of the states lies in shells that aren't named, such as most elements' outer s, or in no orbital, as between the atoms. Most metals' empty p shells aren't projected on, so their neighbours' counts and shares take in part of that weight.", "The d shell of La is wide enough to take in part of the neighbours' states, so its weight in the filled states can be too high.", "The f shell of La is empty in the free atom, so its count is mixed in from other states, and its weight in the filled states depends much on the projection.", "r²SCAN puts the empty f levels of La too low, so their share of the lowest empty states can be too high.", "These states are calculated without spin–orbit coupling, which would split Se 4p and Ta 5d.", "The remaining notes are on the crystal's structure and ground state.", "With spin–orbit coupling a gap in r²SCAN is usually too narrow, so it needn't be nearer the real one than the gap without."], "caution": "The crystal's structure or ground state is in some doubt; see the notes after the results.", "structure": {"cell": {"a": 4.118, "c": 23.997}, "sites": [["La", "2a", 0, 0, 0], ["La", "4e", 0, 0, 0.1604], ["Ta", "4e", 0, 0, 0.4189], ["N", "2b", 0, 0, 0.5], ["N", "8g", 0, 0.5, 0.0886], ["Se", "4e", 0, 0, 0.2983]], "relaxed_in": "r²SCAN", "starting_structure": "a calculated one from the Alexandria database"}, "values": {"filled_shells": {"La 5d": {"electrons_per_atom": 1.4, "centre_eV": -2.93, "lower_mark_eV": -5.5, "upper_mark_eV": -1.2}, "La 4f": {"electrons_per_atom": 0.2, "centre_eV": -1.75, "lower_mark_eV": -4.0, "upper_mark_eV": -0.6}, "Ta 5d": {"electrons_per_atom": 2.6, "centre_eV": -4.11, "lower_mark_eV": -5.2, "upper_mark_eV": -2.2}, "N 2p": {"electrons_per_atom": 4.1, "centre_eV": -2.98, "lower_mark_eV": -5.1, "upper_mark_eV": -0.9}, "Se 4p": {"electrons_per_atom": 4.6, "centre_eV": -1.97, "lower_mark_eV": -3.5, "upper_mark_eV": -0.7}}, "shares_within_0.3_eV_of_the_valence_band_top_percent": {"N 2p": 54, "Se 4p": 34, "La 5d": 3, "La 4f": 3, "Ta 5d": 2, "the rest": 3}, "shares_within_0.3_eV_of_the_conduction_band_bottom_percent": {"Ta 5d": 71, "La 5d": 17, "N 2p": 7, "La 4f": 4, "the rest": 1}, "shares_of_the_highest_filled_state_percent": {"Se 4p": 49, "N 2p": 46, "La 4f": 3, "the rest": 3}, "shares_of_the_lowest_empty_state_percent": {"Ta 5d": 78, "La 5d": 19, "La 4f": 2}}, "ground_state": {"method": "r²SCAN", "program": "our DFT code", "energy_above_hull_meV_per_atom": 0, "magnetic_order": "none"}, "notes_on_the_results": {"notes": ["The remaining notes are on the crystal's structure and ground state.", "In r²SCAN, a gap as narrow as this crystal's is often half the real one, or less."]}, "run_times": {"this_property": ["Our DFT code, r²SCAN single point with density of states (12 atoms, 7×7×7 k-mesh, 14×14×14 k-mesh for the density of states): 25 s on 16 vCPUs (AMD EPYC)."]}}